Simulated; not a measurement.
{"formula": "Dy5Si3B", "space_group": "P6_3/mcm", "property": "Bader charges", "method": {"name": "r²SCAN, with Bader's analysis of the density", "program": "our DFT code", "known_error": "In our tests on ten compounds of lanthanides with 4f in the core, our DFT code's charge on the lanthanide was 0.03 to 0.08 e higher than VASP's, and no other element's differed by more."}, "notes": ["Sites are numbered by element in the order of the structure's list, and are given only where an element's atoms differ by 0.05 e or more.", "A Bader charge is not an oxidation state: in a salt it's usually smaller, and in an alloy it also counts how the atoms share the space.", "Our own script averages the atoms' charges, and gives any maximum of the density on a bond between two like atoms of a non-metal or metalloid to those atoms.", "Electrons between the atoms, as in an electride, count as an atom's unless the density has a maximum there.", "The remaining notes are on the crystal's structure and ground state.", "Dy is calculated as trivalent, with its 4f electrons held in the core, so their moment and levels are left out. Its PAW file is pslibrary's, regenerated with an added f projector that was set by agreement with VASP."], "structure": {"cell": {"a": 8.525, "c": 6.353}, "sites": [["Dy", "4d", "1/3", "2/3", 0], ["Dy", "6g", 0.239, 0, 0.25], ["Si", "6g", 0.6003, 0, 0.25], ["B", "2b", 0, 0, 0]], "relaxed_in": "r²SCAN", "starting_structure": "a calculated one from the Materials Project"}, "values": {"mean_charges_e": {"Dy": 1.46, "Si": -1.89, "B": -1.63}, "charges_of_unlike_sites_e": {"Dy1": 1.4, "Dy2": 1.51}, "mean_basin_volumes_Å3": {"Dy": 17.7, "Si": 31.1, "B": 18.3}}, "ground_state": {"method": "r²SCAN", "program": "our DFT code", "energy_above_hull_meV_per_atom": 163, "magnetic_order_without_4f_moments": "none"}, "run_times": {"this_property": ["Our DFT code, r²SCAN single point with Bader charges (18 atoms, 288 k-points): 14 s on 16 vCPUs (AMD EPYC)."]}}